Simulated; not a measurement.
{"formula": "Ca3MnNi8", "space_group": "R3m", "property": "plasma frequency and Fermi velocity", "method": {"name": "r²SCAN", "program": "The DFT code and BoltzTraP2 26.3.1", "known_error": "In our tests on 28 metals, its plasma frequencies missed the measured ones by 13% in the median and were mostly too high, most of all in the magnets Fe and FeSn, at 1.7 and 2.6 times the measured."}, "notes": ["BoltzTraP2 interpolated the bands from 826 irreducible k-points. The sums over the Fermi surface are at 300 K, without spin–orbit coupling. The plasma frequency is Drude's, unscreened. All electrons are taken to have one mean free path λ, which isn't calculated. Correlations that make electrons heavier are left out.", "These are the figures of the magnetic order that is given, and can change much with that order.", "The remaining notes are on the crystal's structure and ground state.", "r²SCAN can give a metal moments that are too large, or that the real one lacks, and can choose the wrong order."], "values": {"plasma_frequency_eV": 2.68, "rms_fermi_velocity_1e5_m_per_s": 2.44, "resistivity_times_mean_free_path_1e-16_ohm_m2": 19.7, "lowest_plasma_frequency_eV": 2.23, "highest_plasma_frequency_eV": 2.88, "resistivity_times_mean_free_path_along_best_axis_1e-16_ohm_m2": 17.7, "resistivity_times_mean_free_path_along_worst_axis_1e-16_ohm_m2": 25.4, "spin_polarisation_of_current_percent": 11}, "structure": {"cell": {"a": 4.946, "c": 24.306}, "sites": [["Ca", "3a", 0, 0, 0], ["Ca", "3a", 0, 0, 0.1268], ["Ca", "3a", 0, 0, 0.5054], ["Mn", "3a", 0, 0, 0.6283], ["Ni", "3a", 0, 0, 0.3139], ["Ni", "3a", 0, 0, 0.8145], ["Ni", "9b", 0.1654, 0.8346, 0.9008], ["Ni", "9b", 0.1696, 0.8304, 0.3947]], "relaxed_in": "r²SCAN", "starting_structure": "a calculated one from the Alexandria database"}, "ground_state": {"method": "r²SCAN", "program": "dft", "energy_above_hull_meV_per_atom": 37, "magnetic_order": "ferromagnetic"}, "notes_on_the_results": {"notes": ["The plasma frequency is 2.88 eV in the ab plane and 2.23 along c, with a root mean square of 2.68.", "The resistivity times λ is 17.7 × 10⁻¹⁶ Ω m² in the ab plane and 25.4 along c, with a harmonic mean of 19.7.", "The mean plasma frequency is 2.00 eV for the majority spin and 1.79 eV for the minority spin, which add in squares. In these sums the two spins have 0.16 and 0.51 states per eV and atom, with root-mean-square velocities of 3.74 and 1.86 × 10⁵ m/s. With one relaxation time, the current's spin polarisation is 11%, in favour of the majority spin."]}, "run_times": {"this_property": ["r²SCAN single point with band energies, 9 runs (12 atoms, 512 k-points, spin-polarised): from 28 s (bands at 58 k-points) to 97 s (bands at 320 k-points) on 16 vCPUs (AMD EPYC), summing to 9.7 min.", "BoltzTraP2, band interpolation and Boltzmann transport, 4 runs (12 atoms, 18 bands): from 5 s (132 irreducible k-points) to 7 s (826 irreducible k-points) on 4 vCPUs (AMD EPYC), summing to 26 s.", "Together these used 2.6 vCPU-hours."]}}